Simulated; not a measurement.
{"formula": "BiCuO2", "space_group": "P2_1/m", "property": "point defect", "of": {"defect": "interstitial Cu"}, "method": {"name": "r²SCAN+rVV10 supercell at one k-point, searched from several starting structures in PBEsol, relaxed in VASP, given its energies by single points in our DFT code, corrected for its size, and set against HSE06's band edges", "program": "VASP 6.6.1 for the supercells' structures, with our DFT code for their energies, our DFT code for the band edges and the permittivity, and pydefect 0.10.1 for the correction", "known_error": "This sort of defect wasn't checked systematically, but donors' levels deeper than 0.1 eV were 0.4 eV from measured ones on average, and anion vacancies' 0.6 eV; formation energies were 0.5 eV off for Schottky and Frenkel pairs, nearly all in halides, and a like calculation of neutral oxygen vacancies was 0.8 eV off. All those tests but the oxygen vacancies' had VASP's energies for the supercells, and not our DFT code's. The cells weren't relaxed again in our DFT code, which would usually change the energies only slightly."}, "notes": ["Charges from +3 to −1 were calculated, in a supercell of 64 atoms whose images lie 9.7 Å apart. There, at one mean-value k-point, away from Γ, VASP relaxed twelve defect structures with PBEsol, and then, with r²SCAN+rVV10, the best at each charge that the defect held. A relaxation stops, often at its first step in the second functional, once it is predicted to gain under 4 meV more in the first or 8 meV in the second, and that gain is counted. One that runs out of steps may have up to 50 meV left. The size correction (after Kumagai and Oba) uses a static permittivity of 7 to 37 by axis.", "Each charge's spin was chosen at a k-point that splits degenerate levels, and in PBEsol unless another came close there, so a higher one may be the true one. Only its likeliest places were calculated, so a lower one may have been missed. Only the nearest neighbours are listed, so longer bonds may be left out.", "The remaining notes are on the crystal's structure and ground state.", "r²SCAN binds monovalent Cu in oxides too weakly against divalent Cu and the metal, by about 0.1 eV for each Cu atom in our test against measurement. So it makes Cu₂O unstable against CuO and Cu, though the real one is stable.", "r²SCAN+rVV10 puts Cu's and Ag's filled d levels too high, so such a compound's gap is typically 0.8 to 1.5 eV too narrow, and can close."], "caution": "Some of these results are doubtful; see the notes after them.", "values": {"host_band_gap_eV": 1.83, "stable_charges": null, "transition_levels": [{"charges": "+1/0", "above_valence_band_eV": null, "below_conduction_band_eV": null}, {"charges": "0/-1", "above_valence_band_eV": null, "below_conduction_band_eV": null}], "formation_energy_with_fermi_level_at_valence_band_top_eV": {"+1": 0.56, "0": null, "-1": 3.36}, "formation_energy_with_fermi_level_in_mid_gap_eV": null, "growth_for_these_energies": {"favours_the_defect": "most", "chemical_potentials_from_elements_at_0_K_eV": {"Cu": 0.0}, "in_equilibrium_with": ["the phases into which the crystal would decompose, in its place", "elemental Cu"]}, "unpaired_electrons": {"+1": 0, "0": 1, "-1": 0}}, "structure": {"cell": {"a": 6.019, "b": 3.559, "c": 6.624, "beta": 117.71}, "sites": [["Bi", "2e", 0.0864, 0.25, 0.2723], ["Cu", "2e", 0.4667, 0.25, 0.8393], ["O", "2e", 0.1248, 0.25, 0.6964], ["O", "2e", 0.7994, 0.25, 0.9205]], "relaxed_in": "r²SCAN+rVV10", "starting_structure": "a calculated one from the Materials Project"}, "ground_state": {"method": "r²SCAN+rVV10", "program": "our DFT code", "energy_above_hull_meV_per_atom": 63, "magnetic_order": "none"}, "notes_on_the_results": {"notes": ["Aligned by the mean electrostatic potential, HSE06's valence-band top lies 0.66 eV below r²SCAN+rVV10's, and its conduction-band bottom 0.21 eV above r²SCAN+rVV10's, whose gap is 0.96 eV with the supercell's settings. These values leave out spin–orbit coupling, which narrows the ground state's gap by 0.07 eV. Unless it is said below, a deep level stays put while those edges move, so its depth changes by that edge's shift.", "The formation energies and levels are from single points in our DFT code with r²SCAN+rVV10, at the same k-point, on the structures that VASP relaxed: the perfect cell's and the defect's at charges of +1, 0 and −1. The elements' energies are our DFT code's too, as the chemical potentials are. The structures, the spins, the orbitals that decide which states count and the relaxation that follows a capture are VASP's. So are r²SCAN's own gap and band edges above.", "At a charge of +1, it has 2 O at 1.94 Å. At a charge of −1, it has 3 Cu at 2.49 to 2.62 Å, 3 Bi at 2.63 to 2.83 Å and 2 O at 2.85 to 3.02 Å.", "These energies put the crystal 63 meV per atom above its competing phases of other formulas, so it is taken as level with them, which narrows the chemical potentials' range or fixes them.", "The following capture's numbers are only for information, and aren't settled, since the energy of one of its two charges isn't. At a charge of −1 the defect can capture a hole from the valence-band top, which frees 1.24 eV. Its luminescence isn't settled, since with the atoms held the charge of 0 came out below its relaxed state, so these numbers are only for information. The relaxation is −0.17 eV within the cell, and 0.03 eV with the correction for its size, which would put the emission's peak at 1.22 eV. This capture is at the level (0/−1), 1.24 eV above the valence-band top and 0.59 eV below the conduction-band bottom. That isn't among the levels above, since the state at a charge of 0 misses being stable by 0.16 eV where it comes nearest. In that state, with one unpaired electron and 53% of the atoms' spin on one Bi and one Cu, it has 3 O at 1.92 to 2.34 Å, and one Bi atom has moved 1.1 Å away from it.", "Where Cu has a partly filled d or f shell, its levels are less sure, since r²SCAN misplaces such a shell. At a charge of −1, besides the usual starting structures, two of the structures began with this Cu in the void that it takes at a charge of +1. No such starting structure gave a lower state that holds its charge.", "At a charge of 0 the search missed a lower structure, that of the next charge, so its energy and levels aren't settled. That charge may be the lowest in mid-gap, so the energy there isn't settled.", "These numbers aren't settled, and are only for information. The charges that came out stable are +1 and −1. With the Fermi level at the valence-band top, the formation energy came out at 2.12 eV at a charge of 0. Counted from the valence-band top, the runs put the level (+1/−1) at 1.40 eV. In mid-gap the formation energy came out at 1.48 eV.", "O₂ is taken as no richer than at 1000 K and 1 bar, and all else is at 0 K. No growth is in equilibrium with so unstable a crystal. Its own atoms' chemical potentials are on average 0.06 eV higher than those that are used, and one element's may be many times that, which would shift the formation energies, but not the levels.", "The remaining notes are on the crystal's structure and ground state.", "Learned potentials relaxed some other structures of this formula and put them higher, and DFT didn't calculate them, so one may still be lower."]}, "run_times": {"this_property": ["Our DFT code, r²SCAN single point, 2 runs (8 atoms): 7 s (80 k-points) and 12 s (288 k-points) on 4 vCPUs (AMD EPYC).", "Our DFT code, r²SCAN single point with band energies, 3 runs (8 atoms, 80 k-points): from 9 s (bands at 42 k-points) to 17 s (bands at 153 k-points) on 4 vCPUs (AMD EPYC), summing to 35 s.", "Our DFT code, HSE06 single point with band energies (8 atoms, 128 k-points, bands at 2 k-points): 60 s on 16 vCPUs (AMD EPYC).", "Our DFT code, r²SCAN single point with band energies (8 atoms, 150 k-points, bands at 4 k-points): 9 s on 4 vCPUs (AMD EPYC).", "Our DFT code, r²SCAN DFPT Γ-point phonons, permittivity and Born charges with their ground state (8 atoms, 180 k-points, further k-points of its own for the field's response): 44 s on 16 vCPUs (AMD EPYC).", "pydefect, finite-size charge corrections, 13 runs: 2 to 3 s each on 4 vCPUs, summing to 31 s.", "Our DFT code, r²SCAN+rVV10 single point, 4 runs (1 k-point): from 33 s (64 atoms) to 70 s (65 atoms, spin-polarised) on 4 vCPUs (Intel Xeon), summing to 3.1 min.", "Our DFT code, r²SCAN+rVV10 single point with band energies (8 atoms, 150 k-points, bands at 4 k-points): 10 s on 4 vCPUs (Intel Xeon).", "Its runs, timed or not, include those on the perfect crystal, and any on an element, but not those behind its hull of competing phases."]}}